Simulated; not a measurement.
{"material": "amorphous SiO₂/largely crystalline HfO₂ with an oxide layer of 75% Li and 25% V", "family": "dipole layers between amorphous silica and largely crystalline hafnia", "design": {"dopant": "V", "codopant": "Li", "share": 75}, "added_cations_1e14_per_cm2": {"Li": 5.44, "V": 1.81}, "method": "Learned potentials made this structure. NEP89 quenched the two films, and PET-MAD relaxed them, and then, with every mass set to 25 u, melted the middle of the stack at 5000 K, held it at 3200 K for 4.5 ps, cooled it to 1400 K in 9 ps and then to 100 K, and relaxed it. r²SCAN at 500 eV (PAW, Γ point, dipole correction) then relaxed it for up to 12 steps, towards 0.12 eV/Å. Atoms tagged 0 stayed where the potentials put them, and those tagged 2 moved as one body. The undoped stacks' and crystalline oxides' values were calculated beforehand in the DFT code, with the same PAW files. A threshold shift is the vacuum step of a blank, which is the same stack with a layer of HfO₂, less this stack's.", "check_against_measurements": "This method missed its check: for six elements, differences between mean shifts were 0.32 V off, where 0.25 was allowed and predicting no change gives 0.44. That supports a large change's direction, and not its size. The other quantities are unchecked. No measured shift was compared for Li. No measured shift was compared for V.", "limits": "There is no silicon channel, gate metal or fixed charge, and the layer was put at the interface by hand. The potentials have no explicit long-range electrostatics. PET-MAD's energies favour large dipoles more than r²SCAN's do, so it probably exaggerates differences between layers. The slab's free faces can set its gap. The melt's height is fixed by an assumed volume for each oxide, which the added thickness mostly repeats.", "note": "This is one small glass. Its step scatters from glass to glass by 0.6 to 1.2 V, depending on the layer, so only the mean of many is a prediction. A state's shares are as the DFT code divides it among the atoms, and another division would give other shares.", "zero_of_the_shifts": "The blank only adds HfO₂ to HfO₂, which should shift nothing, yet its vacuum step lies 0.26 ± 0.05 V from that of the stack with no layer, for an unknown cause. So the zero of these shifts is unsure by about that much, and those from the blank were mostly more negative than the measured ones.", "threshold_shift_of_all_cells_V": {"mean": -0.813, "standard_error": 0.087, "cells": 126, "mean_from_the_stack_with_no_layer": -0.547}, "r2SCAN": {"vacuum_step_hafnia_less_silica_eV": -1.095, "slab_gap_eV": 2.274, "highest_filled_state_shares": {"Si": 0.0, "O": 0.95, "Hf": 0.04, "Li": 0.0, "V": 0.0}, "lowest_empty_state_shares": {"Si": 0.0, "O": 0.27, "Hf": 0.02, "Li": 0.01, "V": 0.7}, "threshold_shift_V": -0.51, "largest_force_left_eV_per_angstrom": 0.329, "dopants": {"Li": {"effective_coordination_number": 3.38, "oxygen_bond_angstrom": 1.996, "share_of_its_oxygens_on_Si": 0.47, "share_of_its_oxygens_on_Hf": 0.63}, "V": {"effective_coordination_number": 3.65, "oxygen_bond_angstrom": 1.71, "share_of_its_oxygens_on_Si": 0.38, "share_of_its_oxygens_on_Hf": 0.5}}, "Si_O_Si_bridges": 41, "oxygens_on_one_Si": 14, "O_O_bonds": 0}, "structure_from_the_learned_potentials": {"cell_angstrom": [10.5, 10.5, 28.0], "elements": "Si Si O O Si O O Si O Si Si Si O O O O Si Si O O O O Si O O O O O Si O Si O O O O O Si O Si O Si O O O O O O O O O Si O Si Si Si Si O Si O O O O O Si Si O O O O O O Si O Hf O Hf O O O O O O O O O Hf O Hf Hf O O O O O O Hf Hf O Hf Hf O O O O O O Hf Hf O Hf Hf Hf O O Hf O Hf O O Hf O Hf O O Hf Hf O Hf O O O O O O Hf O O O O Hf O Hf O O O Li O Li V O Li Li V O O O O Li O Li", "tags": "0110000100011010001011010101101001010110101110000001011100011110110101012221211111212112122112121111211222211121222122222222121122211122112211111111111111111111", "positions_angstrom": [[4.136, 7.156, 6.247], [7.009, 9.528, 11.773], [7.648, 3.182, 11.164], [8.192, 3.64, 8.566], [0.783, 10.255, 5.899], [3.46, 0.611, 8.931], [5.888, 6.121, 8.466], [4.929, 6.14, 11.587], [10.328, 5.417, 7.844], [1.398, 2.364, 6.393], [1.23, 7.497, 5.818], [2.607, 6.728, 13.778], [1.4, 6.391, 12.693], [1.045, 3.868, 5.969], [2.829, 2.821, 10.145], [9.166, 0.664, 8.764], [3.33, 0.616, 7.324], [4.938, 7.411, 8.863], [3.966, 6.411, 12.9], [4.761, 0.127, 6.785], [6.986, 0.535, 11.075], [8.468, 4.121, 14.041], [5.347, 4.935, 7.444], [3.164, 0.618, 11.502], [4.253, 4.158, 8.353], [2.202, 5.818, 15.002], [7.31, 9.97, 7.0], [1.156, 6.564, 9.946], [8.76, 7.195, 10.559], [4.71, 5.647, 6.128], [8.657, 3.894, 10.076], [0.608, 2.029, 7.774], [0.932, 1.259, 5.264], [1.006, 0.88, 10.052], [3.703, 7.352, 7.806], [6.412, 6.011, 12.012], [5.804, 9.42, 7.069], [5.508, 2.327, 12.503], [1.058, 3.601, 18.18], [8.168, 1.87, 6.619], [10.394, 1.663, 9.186], [9.794, 10.191, 6.496], [5.488, 9.224, 12.218], [5.48, 2.494, 9.931], [9.923, 7.57, 11.627], [0.265, 6.257, 5.375], [1.03, 7.616, 7.448], [5.348, 8.243, 6.0], [2.071, 10.156, 6.918], [5.714, 8.797, 8.572], [7.937, 3.423, 6.992], [10.015, 2.983, 10.088], [8.584, 0.428, 7.243], [2.589, 1.204, 10.156], [4.242, 3.553, 9.839], [1.02, 7.317, 11.408], [6.418, 3.913, 6.815], [10.377, 4.962, 6.282], [2.784, 7.264, 5.39], [4.518, 7.249, 10.419], [8.701, 5.474, 10.574], [7.206, 9.822, 15.703], [7.961, 9.671, 13.098], [0.256, 6.779, 8.613], [6.422, 2.062, 11.191], [7.597, 8.306, 10.841], [2.973, 2.084, 6.694], [9.363, 7.496, 9.073], [0.846, 8.879, 5.048], [3.598, 3.053, 14.396], [8.918, 4.305, 6.037], [8.008, 10.455, 14.508], [3.666, 0.13, 22.888], [10.286, 7.127, 21.424], [6.152, 1.878, 21.124], [8.693, 5.363, 18.7], [6.15, 5.377, 21.131], [4.618, 7.058, 19.243], [7.27, 1.449, 14.2], [8.789, 2.512, 16.285], [4.37, 5.026, 17.161], [0.409, 2.312, 17.38], [0.901, 8.876, 21.132], [4.629, 8.775, 17.108], [0.899, 5.378, 21.138], [3.542, 9.426, 12.43], [2.847, 8.337, 14.157], [2.373, 1.878, 22.516], [3.144, 9.768, 15.878], [8.915, 3.626, 22.893], [8.876, 1.883, 20.929], [6.952, 5.705, 17.915], [2.839, 0.191, 17.9], [3.628, 1.885, 20.932], [6.213, 3.418, 15.585], [10.286, 3.628, 21.421], [3.861, 1.646, 18.823], [7.068, 8.626, 18.28], [9.114, 1.9, 18.709], [6.138, 10.243, 17.416], [6.151, 8.877, 21.129], [9.957, 8.62, 17.173], [4.815, 0.485, 15.956], [3.627, 8.876, 20.936], [3.664, 3.627, 22.891], [8.873, 5.376, 20.936], [2.372, 5.376, 22.521], [3.381, 8.681, 18.728], [7.926, 0.494, 18.132], [8.905, 9.094, 18.725], [2.372, 8.876, 22.519], [0.634, 7.072, 17.539], [8.915, 0.13, 22.883], [8.913, 7.127, 22.894], [7.621, 8.876, 22.517], [9.83, 7.126, 19.263], [10.289, 0.128, 21.416], [6.474, 3.626, 22.942], [3.624, 5.376, 20.934], [7.623, 1.878, 22.513], [3.663, 7.126, 22.889], [5.039, 0.128, 21.418], [6.476, 0.129, 22.942], [1.224, 3.626, 22.948], [3.364, 5.384, 18.836], [7.621, 5.376, 22.519], [4.332, 4.683, 11.009], [5.995, 3.931, 17.694], [1.226, 0.128, 22.942], [1.223, 7.129, 22.952], [6.473, 7.128, 22.945], [10.298, 3.772, 19.242], [4.9, 10.414, 19.325], [7.793, 3.449, 18.725], [5.035, 3.627, 21.417], [8.875, 8.874, 20.934], [4.821, 3.781, 19.35], [2.088, 7.068, 19.049], [0.901, 1.879, 21.129], [5.036, 7.125, 21.418], [0.529, 2.761, 14.558], [4.976, 1.732, 14.396], [3.55, 0.277, 13.938], [2.42, 3.157, 18.893], [10.122, 0.211, 19.344], [0.587, 4.871, 14.578], [9.726, 5.637, 17.081], [4.088, 3.754, 12.694], [7.793, 2.989, 15.009], [2.152, 8.357, 16.939], [7.669, 4.864, 12.437], [5.903, 7.247, 17.814], [0.152, 1.573, 15.618], [1.547, 0.637, 15.577], [1.6, 5.006, 17.598], [9.54, 0.406, 14.873], [1.995, 8.58, 11.461], [3.386, 4.567, 15.619], [5.538, 1.9, 17.792], [2.218, 1.79, 13.994]]}, "structure_after_r2SCAN": {"cell_angstrom": [10.5, 10.5, 28.0], "elements": "Si Si O O Si O O Si O Si Si Si O O O O Si Si O O O O Si O O O O O Si O Si O O O O O Si O Si O Si O O O O O O O O O Si O Si Si Si Si O Si O O O O O Si Si O O O O O O Si O Hf O Hf O O O O O O O O O Hf O Hf Hf O O O O O O Hf Hf O Hf Hf O O O O O O Hf Hf O Hf Hf Hf O O Hf O Hf O O Hf O Hf O O Hf Hf O Hf O O O O O O Hf O O O O Hf O Hf O O O Li O Li V O Li Li V O O O O Li O Li", "tags": "0110000100011010001011010101101001010110101110000001011100011110110101012221211111212112122112121111211222211121222122222222121122211122112211111111111111111111", "positions_angstrom": [[4.136, 7.156, 6.247], [7.041, 9.419, 11.569], [7.674, 3.102, 11.1], [8.192, 3.64, 8.566], [0.783, 10.255, 5.899], [3.46, 0.611, 8.931], [5.888, 6.121, 8.466], [4.965, 6.006, 11.588], [10.328, 5.417, 7.844], [1.398, 2.364, 6.393], [1.23, 7.497, 5.818], [2.686, 6.611, 13.747], [1.449, 6.439, 12.694], [1.045, 3.868, 5.969], [2.812, 2.821, 10.057], [9.166, 0.664, 8.764], [3.33, 0.616, 7.324], [4.938, 7.411, 8.863], [3.973, 5.981, 12.942], [4.761, 0.127, 6.785], [7.068, 0.431, 10.888], [9.081, 3.88, 13.743], [5.347, 4.935, 7.444], [3.095, 0.736, 11.574], [4.253, 4.158, 8.353], [2.228, 5.876, 15.102], [7.31, 9.97, 7.0], [1.161, 6.584, 9.944], [8.779, 7.134, 10.508], [4.71, 5.647, 6.128], [8.685, 3.858, 10.065], [0.608, 2.029, 7.774], [0.932, 1.259, 5.264], [1.006, 0.84, 10.027], [3.703, 7.352, 7.806], [6.428, 5.918, 12.112], [5.804, 9.42, 7.069], [5.709, 2.138, 12.494], [1.761, 2.942, 17.938], [8.168, 1.87, 6.619], [10.404, 1.646, 9.179], [9.794, 10.191, 6.496], [5.504, 9.204, 12.013], [5.476, 2.368, 9.89], [9.925, 7.559, 11.578], [0.265, 6.257, 5.375], [1.03, 7.616, 7.448], [5.348, 8.243, 6.0], [2.071, 10.156, 6.918], [5.714, 8.797, 8.572], [7.937, 3.423, 6.992], [10.053, 2.973, 10.073], [8.584, 0.428, 7.243], [2.571, 1.216, 10.152], [4.272, 3.473, 9.809], [1.04, 7.346, 11.408], [6.418, 3.913, 6.815], [10.377, 4.962, 6.282], [2.784, 7.264, 5.39], [4.535, 7.139, 10.435], [8.717, 5.431, 10.573], [8.116, 9.466, 15.474], [8.094, 9.407, 12.799], [0.256, 6.779, 8.613], [6.495, 1.946, 11.097], [7.518, 8.137, 10.669], [2.973, 2.084, 6.694], [9.358, 7.473, 9.029], [0.846, 8.879, 5.048], [4.142, 2.876, 14.537], [8.918, 4.305, 6.037], [8.525, 10.196, 14.134], [4.423, -0.5, 22.673], [11.043, 6.498, 21.21], [6.909, 1.248, 20.91], [9.492, 4.763, 18.45], [6.906, 4.747, 20.917], [5.354, 6.445, 19.035], [7.683, 1.156, 13.929], [9.4, 2.111, 15.84], [5.076, 4.517, 16.992], [0.971, 1.742, 17.143], [1.657, 8.246, 20.917], [5.354, 8.246, 16.914], [1.655, 4.748, 20.923], [3.595, 9.471, 12.366], [3.155, 8.178, 14.0], [3.13, 1.249, 22.302], [3.726, 9.45, 15.751], [9.671, 2.997, 22.678], [9.632, 1.253, 20.714], [7.727, 5.149, 17.726], [3.592, -0.096, 17.522], [4.385, 1.255, 20.718], [6.883, 3.174, 15.332], [11.042, 2.998, 21.207], [4.667, 1.134, 18.598], [7.824, 8.065, 17.964], [9.833, 1.264, 18.578], [6.894, 9.672, 17.071], [6.907, 8.247, 20.914], [10.674, 7.949, 16.874], [5.607, -0.237, 15.486], [4.383, 8.246, 20.721], [4.421, 2.997, 22.676], [9.629, 4.747, 20.721], [3.129, 4.746, 22.306], [4.181, 8.037, 18.513], [8.62, -0.055, 17.952], [9.672, 8.438, 18.462], [3.128, 8.246, 22.305], [1.46, 6.476, 17.063], [9.671, -0.5, 22.668], [9.67, 6.498, 22.68], [8.378, 8.246, 22.302], [10.558, 6.502, 19.014], [11.046, -0.502, 21.201], [7.23, 2.996, 22.728], [4.38, 4.747, 20.72], [8.38, 1.249, 22.298], [4.42, 6.497, 22.675], [5.795, -0.502, 21.203], [7.232, -0.5, 22.728], [1.98, 2.996, 22.734], [4.044, 4.736, 18.644], [8.378, 4.746, 22.305], [4.489, 4.536, 11.0], [6.742, 3.417, 17.464], [1.982, -0.501, 22.728], [1.98, 6.5, 22.737], [7.23, 6.498, 22.73], [11.053, 3.185, 19.044], [5.605, 9.872, 19.082], [8.534, 2.846, 18.448], [5.792, 2.997, 21.202], [9.632, 8.244, 20.72], [5.586, 3.126, 19.117], [2.835, 6.391, 18.683], [1.658, 1.25, 20.914], [5.792, 6.496, 21.204], [1.262, 2.378, 14.406], [5.463, 1.488, 14.405], [3.852, 0.218, 13.908], [3.119, 2.557, 18.717], [10.865, -0.445, 19.125], [0.401, 4.463, 14.944], [10.45, 4.984, 16.767], [4.687, 3.882, 12.995], [8.385, 2.676, 14.646], [2.873, 7.981, 16.847], [7.868, 4.932, 12.498], [6.653, 6.673, 17.582], [0.669, 1.122, 15.283], [1.848, -0.025, 15.438], [2.347, 4.296, 17.268], [10.077, 0.199, 14.148], [2.012, 8.621, 11.44], [3.651, 4.248, 15.704], [6.191, 1.374, 17.303], [2.814, 1.788, 13.444]]}, "run_times": ["melt and quench of 2 cells with the learned potential PET-MAD, 64 runs (160 atoms): 2,052 to 5,844 s each on 4 vCPUs (AMD EPYC, Intel Xeon).", "r²SCAN relaxation, 127 runs (160 atoms): 99 to 671 s each on 16 vCPUs (AMD EPYC, Intel Xeon).", "HSE06 single point, 4 runs (160 atoms): 463 to 882 s each on 16 vCPUs (AMD EPYC, Intel Xeon)."]}